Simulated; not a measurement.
{"subject": "A step of wet etching: the Ge–Si bond of GeF₃–SiH₃, attacked in water by HF₂⁻, with 3 further water molecules", "context": "The cluster is a free molecule that stands for one site of SiGe, with no lattice to hold it. The etchant is met in buffered and dilute HF. Clusters and etchants are crossed systematically, so this needn't be a workable etch, and one step's rate isn't a film's etch rate.", "cluster_smiles": "[F][Ge:1]([F])([F])[SiH3:2]", "etchant_smiles": "[F-:3].F", "numbered_atoms": "1 is the centre, 2 leaves it, and 3 or an atom like it attacks. Protons on N, O, S and halogens are free to move, so the names are of the starting forms.", "total_charge": -1, "method": {"search": "A learned potential (OrbMol-v2), with a correction for the solvent that we fitted to DFT, searched at random for the complexes, intermediates and saddles, with protons passing directly or by way of the other molecules. It kept only paths on which the named etchant breaks the named bond, though a water may bind the centre too, and which leave the cluster's other bonds whole. So an attack by another of the molecules, on another bond or on a capping group may be faster. Most of that search ran on a quicker network that we taught to copy the potential, which then refined the lowest. All structures are closed shells, so no path by way of radicals, or of the solid's own electrons and holes, was searched.", "structures_and_vibrations": "B3LYP-D4 in PySCF, in a C-PCM continuum of water with SMD's radii (but at least 2 Å for metals), then converged the lowest candidates, followed each saddle downhill to both its ends by relaxations in short steps, and gave the vibrations, by differences of its forces. Its basis is def2-SVP on H to F, and def2-TZVP on heavier atoms without the main groups' f functions, with diffuse functions on N, chalcogens and halogens. Every structure, vibration and energy here is from DFT or beyond. ", "energies": "Final energies are single points by PySCF, in the def2-TZVPD basis with density fitting, in SMD's continuum of water at 25 °C, with SMD18's radii for Br and I and at least 2 Å for each metal. Elements past Kr have def2's scalar-relativistic core potentials, and there is no other relativity, no spin–orbit coupling and no counterpoise correction. The second continuum is C-PCM, with 1.2 times the van der Waals radii (1.32 Å for H, and at least 2.4 Å for metals) and no surface tensions. The values in a vacuum are on the same structures. There most ions with two or more negative charges don't bind their last electrons, which only the basis holds in. CCSD(T) is a composite estimate of its basis limit in a vacuum, with ωB97M-V's solvation energy added: Hartree–Fock in quadruple zeta, MP2's correlation extrapolated from triple and quadruple zeta (both by PySCF), and Psi4's DLPNO-CCSD(T) less its local MP2 in triple zeta, with its normal cut-offs, but for a tight one on pairs and looser ones on triples. The bases are jun-cc-pV(n+d)Z for H, B to F and Al to Cl, cc-pwCVnZ for the d block, and aug-cc-pwCVnZ less its highest diffuse shell for the heavier p block, with core potentials from Cu on. The d block's outer cores and the heavier p block's d shells are correlated, and other cores are frozen. On 14 small reactions of ours, the local approximation was 0.014 eV (0.6% of their mean size) from canonical CCSD(T) on average, and at most 0.04 eV (3%), and bound every complex a little too weakly.", "charges_and_bond_orders": "Charges, Wiberg's bond orders (both in intrinsic atomic orbitals) and frontier levels are ωB97M-V's in SMD. Atoms are numbered by their lines in that point's own structure, and angles are in degrees.", "free_energies": "A free energy adds to each method's energy the zero-point and thermal terms of a rigid rotor and harmonic oscillator, with Grimme's free-rotor entropy for soft modes, at 1 mol/L. Each state is the lowest arrangement that was found for it, with no symmetry number or entropy of conformers, so values are for one bond. Changes of conformer and of hydrogen bonds, the moves of protons away from an intermediate's centre or within the reactants' and products' complexes, and a metal's uptake of water are all taken to be fast.", "barriers_and_rates": "The barrier is the largest rise in free energy along the path, from the separate reactants, their complex, or any intermediate that is reached before that rise's top. B3LYP-D4, with estimated thermal terms, judges which minima off the path are so reached. But where such a minimum seemed deep enough to raise the barrier, and its way in lay within about 30 kJ/mol of that top, ωB97M-V at 25 °C settles it for all methods. Every method's barrier is along the path that is lowest by ωB97M-V, which needn't be its own lowest. Rates are Eyring's, with no tunnelling or recrossing. The continuum is that of pure water at 25 °C at every temperature, which is a rough stand-in for a hot or concentrated bath, and its own entropy is counted in the energy. Bringing molecules together costs a gas's entropy here, so a barrier from the separate reactants probably grows too fast with temperature, by roughly 15 kJ/mol in 100 K, and these rates give no reliable activation energy."}, "known_errors": "These calculations missed their check against measurements, in every method. On 31 measured rates of molecules in water, ωB97M-V's barriers are 13 kJ/mol (17%) off on average, which is over a hundredfold in rate. It orders 49 of 53 clearly different pairs of molecules' rates rightly, but its differences are about as far off as the measured ones are large. Against 19 etch rates of Si, Ge and their compounds, each taken as one site's barrier, it's 27 kJ/mol (30%) off, and orders only 16 of 21 clear pairs rightly, so it doesn't predict selectivities. Its 22 activation energies are 30 kJ/mol (51%) too low on average. No molecule tested an oxidation, fluoride's attack on Si, or any bond of Si or Ge but Si–O, and nothing tested HfO₂, ZrO₂, a low-k film or any III–V compound but AlN. For bonds of Ge, ωB97M-V rightly makes SiGe slower than Si in TMAH, but with a barrier 40 kJ/mol (46%) too high. That of Ge in H₂O₂ is 57 (83%) too high, which wrongly makes it slower than Si there, though it really etches far faster. In our own tests, three new searches in place of the one, with an earlier and less thorough way of following them up, moved 102 barriers by 4 kJ/mol (6%) on average, 13 of them by over 10, and by at most 26. Converging and vibrating the structures again in a triple-zeta basis on every atom moved 21 smaller cases' barriers by 1.2 kJ/mol (1.4%) on average, and by at most 4. The forces leave out the grid's response. Adding it, on a finer grid, moved 34 structures' free energies by 0.3 kJ/mol on average (0.4% of a typical barrier), and by at most 3.", "separate_reactants": {"about": "The zero of every level is the cluster alone at 1 mol/L, and the etchant together with its waters at 1 mol/L, each in the continuum. The etchant's waters are arranged as in a further search, for forms with fewer hydrogen bonds, whose softer vibrations lower the free energy. ", "cluster": {"centre": "Ge2", "centre's_charge": 1.5, "centre's_neighbours": [{"atoms": "Ge2–Si5", "group": "SiH₃, which leaves", "length_ang": 2.409, "bond_order": 0.89, "charge": 0.5}, {"atoms": "Ge2–F1", "group": "F", "length_ang": 1.765, "bond_order": 0.65, "charge": -0.57, "hydrogen_bonds_accepted": 0, "angle_from_the_leaving_atom": 117}, {"atoms": "Ge2–F3", "group": "F", "length_ang": 1.765, "bond_order": 0.65, "charge": -0.57, "hydrogen_bonds_accepted": 0, "angle_from_the_leaving_atom": 117}, {"atoms": "Ge2–F4", "group": "F", "length_ang": 1.765, "bond_order": 0.65, "charge": -0.57, "hydrogen_bonds_accepted": 0, "angle_from_the_leaving_atom": 117}], "highest_filled_eV": -11.655, "lowest_empty_eV": 0.528}, "etchant_with_its_waters": {"molecules": "HF₂⁻ + 3 H₂O", "highest_filled_eV": -11.33, "imaginary_modes_counted_as_real_per_cm": ["52i"]}}, "mechanism": "associative: the centre takes a new group, and the bond breaks afterwards", "lowest_path_found": [{"point": "the reactants' complex", "molecules": "GeSiH₃F₃ + HF₂⁻ + 3 H₂O", "free_energy_at_25_C_kJ_per_mol": {"ωB97M-V": 32.6, "PBE0-D3(BJ)": 37.6, "r²SCAN-D4": 30.1, "LC-ωPBE-D3(BJ)": 38.4, "ωB97M-V in C-PCM": 34.3}, "energy_without_thermal_terms_by_ωB97M-V_kJ_per_mol": -30.6, "centre": "Ge2", "centre's_charge": 1.46, "centre's_neighbours": [{"atoms": "Ge2–Si5", "group": "SiH₃, which leaves", "length_ang": 2.405, "bond_order": 0.89, "charge": 0.51}, {"atoms": "Ge2–F1", "group": "F", "length_ang": 1.781, "bond_order": 0.62, "charge": -0.57, "hydrogen_bonds_accepted": 1, "angle_from_the_leaving_atom": 113}, {"atoms": "Ge2–F3", "group": "F", "length_ang": 1.761, "bond_order": 0.65, "charge": -0.56, "hydrogen_bonds_accepted": 0, "angle_from_the_leaving_atom": 127}, {"atoms": "Ge2–F4", "group": "F", "length_ang": 1.77, "bond_order": 0.64, "charge": -0.57, "hydrogen_bonds_accepted": 0, "angle_from_the_leaving_atom": 115}], "imaginary_modes_counted_as_real_per_cm": ["16i"]}, {"point": "held point 1", "what": "No lower saddle was found for this part, in which Ge2–F6 forms. In its place this is the structure relaxed with Ge2–F6 held apart, from which DFT falls to the bonded side when it's let go.", "force_left_on_that_bond_eV_per_ang": 0.11, "free_energy_at_25_C_kJ_per_mol": {"ωB97M-V": 37.1, "PBE0-D3(BJ)": 37.4, "r²SCAN-D4": 31.5, "LC-ωPBE-D3(BJ)": 44.2, "ωB97M-V in C-PCM": 36.0}, "energy_without_thermal_terms_by_ωB97M-V_kJ_per_mol": -31.6, "centre": "Ge2", "centre's_charge": 1.48, "centre's_neighbours": [{"atoms": "Ge2–Si5", "group": "SiH₃, which leaves", "length_ang": 2.414, "bond_order": 0.89, "charge": 0.52}, {"atoms": "Ge2–F1", "group": "F", "length_ang": 1.772, "bond_order": 0.63, "charge": -0.56, "hydrogen_bonds_accepted": 1, "angle_from_the_leaving_atom": 118}, {"atoms": "Ge2–F3", "group": "F", "length_ang": 1.767, "bond_order": 0.65, "charge": -0.57, "hydrogen_bonds_accepted": 0, "angle_from_the_leaving_atom": 116}, {"atoms": "Ge2–F4", "group": "F", "length_ang": 1.77, "bond_order": 0.63, "charge": -0.56, "hydrogen_bonds_accepted": 1, "angle_from_the_leaving_atom": 119}, {"atoms": "Ge2–F6", "group": "F", "length_ang": 3.366, "bond_order": 0, "charge": -0.63, "hydrogen_bonds_accepted": 2, "angle_from_the_leaving_atom": 58}]}, {"point": "intermediate 1", "what": "an adduct", "molecules": "GeSiH₃F₄⁻ + HF + 3 H₂O", "free_energy_at_25_C_kJ_per_mol": {"ωB97M-V": 0.0, "PBE0-D3(BJ)": 2.6, "r²SCAN-D4": -10.3, "LC-ωPBE-D3(BJ)": 6.6, "ωB97M-V in C-PCM": -2.2}, "energy_without_thermal_terms_by_ωB97M-V_kJ_per_mol": -78.3, "centre": "Ge2", "centre's_charge": 1.47, "centre's_neighbours": [{"atoms": "Ge2–Si5", "group": "SiH₃, which leaves", "length_ang": 2.397, "bond_order": 0.91, "charge": 0.42}, {"atoms": "Ge2–F1", "group": "F", "length_ang": 1.783, "bond_order": 0.61, "charge": -0.59, "hydrogen_bonds_accepted": 0, "angle_from_the_leaving_atom": 126}, {"atoms": "Ge2–F3", "group": "F", "length_ang": 1.802, "bond_order": 0.57, "charge": -0.57, "hydrogen_bonds_accepted": 1, "angle_from_the_leaving_atom": 128}, {"atoms": "Ge2–F4", "group": "F", "length_ang": 1.886, "bond_order": 0.47, "charge": -0.63, "hydrogen_bonds_accepted": 1, "angle_from_the_leaving_atom": 96}, {"atoms": "Ge2–F6", "group": "F", "length_ang": 1.907, "bond_order": 0.44, "charge": -0.63, "hydrogen_bonds_accepted": 1, "angle_from_the_leaving_atom": 91}]}, {"point": "saddle 1", "what": "Between the two ends of its descents, Ge2–F6 forms and H17 moves from F6 to O9.", "unstable_mode_per_cm": "141i", "that_mode_mostly_changes": ["Ge2–F6", "F6–H17", "O9–H17"], "free_energy_at_25_C_kJ_per_mol": {"ωB97M-V": 11.8, "PBE0-D3(BJ)": 16.9, "r²SCAN-D4": -3.4, "LC-ωPBE-D3(BJ)": 21.0, "ωB97M-V in C-PCM": 6.1}, "energy_without_thermal_terms_by_ωB97M-V_kJ_per_mol": -66.6, "centre": "Ge2", "centre's_charge": 1.46, "centre's_neighbours": [{"atoms": "Ge2–Si5", "group": "SiH₃, which leaves", "length_ang": 2.386, "bond_order": 0.9, "charge": 0.42}, {"atoms": "Ge2–F1", "group": "F", "length_ang": 1.865, "bond_order": 0.49, "charge": -0.66, "hydrogen_bonds_accepted": 0, "angle_from_the_leaving_atom": 96}, {"atoms": "Ge2–F3", "group": "F", "length_ang": 1.926, "bond_order": 0.42, "charge": -0.63, "hydrogen_bonds_accepted": 1, "angle_from_the_leaving_atom": 91}, {"atoms": "Ge2–F4", "group": "F", "length_ang": 1.813, "bond_order": 0.55, "charge": -0.62, "hydrogen_bonds_accepted": 0, "angle_from_the_leaving_atom": 111}, {"atoms": "Ge2–F6", "group": "F", "length_ang": 2.448, "bond_order": 0.14, "charge": -0.6, "hydrogen_bonds_accepted": 1, "angle_from_the_leaving_atom": 74}, {"atoms": "Ge2–F7", "group": "F", "length_ang": 1.817, "bond_order": 0.55, "charge": -0.57, "hydrogen_bonds_accepted": 1, "angle_from_the_leaving_atom": 153}], "other_changing_bonds": [{"atoms": "F6–H17", "length_ang": 1.16, "bond_order": 0.39}, {"atoms": "O9–H17", "length_ang": 1.19, "bond_order": 0.44}]}, {"point": "intermediate 2", "what": "an adduct", "molecules": "GeSiH₃F₅²⁻ + H₃O⁺ + 2 H₂O", "free_energy_at_25_C_kJ_per_mol": {"ωB97M-V": 9.4, "PBE0-D3(BJ)": 14.7, "r²SCAN-D4": -8.6, "LC-ωPBE-D3(BJ)": 19.0, "ωB97M-V in C-PCM": 8.2}, "energy_without_thermal_terms_by_ωB97M-V_kJ_per_mol": -77.0, "centre": "Ge2", "centre's_charge": 1.48, "centre's_neighbours": [{"atoms": "Ge2–Si5", "group": "SiH₃, which leaves", "length_ang": 2.401, "bond_order": 0.89, "charge": 0.36}, {"atoms": "Ge2–F1", "group": "F", "length_ang": 1.862, "bond_order": 0.49, "charge": -0.66, "hydrogen_bonds_accepted": 0, "angle_from_the_leaving_atom": 98}, {"atoms": "Ge2–F3", "group": "F", "length_ang": 1.855, "bond_order": 0.5, "charge": -0.59, "hydrogen_bonds_accepted": 1, "angle_from_the_leaving_atom": 174}, {"atoms": "Ge2–F4", "group": "F", "length_ang": 1.87, "bond_order": 0.48, "charge": -0.66, "hydrogen_bonds_accepted": 0, "angle_from_the_leaving_atom": 96}, {"atoms": "Ge2–F6", "group": "F", "length_ang": 1.928, "bond_order": 0.42, "charge": -0.62, "hydrogen_bonds_accepted": 1, "angle_from_the_leaving_atom": 92}, {"atoms": "Ge2–F7", "group": "F", "length_ang": 1.976, "bond_order": 0.37, "charge": -0.61, "hydrogen_bonds_accepted": 1, "angle_from_the_leaving_atom": 89}]}, {"point": "saddle 2", "what": "Between the two ends of its descents, Ge2–Si5 breaks and H14 moves from O8 to Si5.", "unstable_mode_per_cm": "1380i", "that_mode_mostly_changes": ["O8–H14", "Si5–H14"], "free_energy_at_25_C_kJ_per_mol": {"ωB97M-V": 142.7, "PBE0-D3(BJ)": 139.6, "r²SCAN-D4": 105.5, "LC-ωPBE-D3(BJ)": 150.8, "ωB97M-V in C-PCM": 134.3}, "energy_without_thermal_terms_by_ωB97M-V_kJ_per_mol": 68.9, "centre": "Ge2", "centre's_charge": 1.72, "centre's_neighbours": [{"atoms": "Ge2–Si5", "group": "SiH₃, which leaves", "length_ang": 2.793, "bond_order": 0.38, "charge": 0.35}, {"atoms": "Ge2–F1", "group": "F", "length_ang": 1.829, "bond_order": 0.51, "charge": -0.61, "hydrogen_bonds_accepted": 0, "angle_from_the_leaving_atom": 70}, {"atoms": "Ge2–F3", "group": "F", "length_ang": 1.821, "bond_order": 0.53, "charge": -0.62, "hydrogen_bonds_accepted": 0, "angle_from_the_leaving_atom": 91}, {"atoms": "Ge2–F4", "group": "F", "length_ang": 1.844, "bond_order": 0.49, "charge": -0.59, "hydrogen_bonds_accepted": 1, "angle_from_the_leaving_atom": 84}, {"atoms": "Ge2–F6", "group": "F", "length_ang": 1.802, "bond_order": 0.56, "charge": -0.62, "hydrogen_bonds_accepted": 0, "angle_from_the_leaving_atom": 161}, {"atoms": "Ge2–F7", "group": "F", "length_ang": 1.842, "bond_order": 0.5, "charge": -0.6, "hydrogen_bonds_accepted": 1, "angle_from_the_leaving_atom": 109}], "other_changing_bonds": [{"atoms": "Si5–H14", "length_ang": 1.793, "bond_order": 0.47}, {"atoms": "O8–H14", "length_ang": 1.328, "bond_order": 0.31}]}, {"point": "the products' complex", "molecules": "GeH₃O₂F₄⁻ + SiH₄ + HF + H₂O", "free_energy_at_25_C_kJ_per_mol": {"ωB97M-V": -41.1, "PBE0-D3(BJ)": -22.2, "r²SCAN-D4": -52.8, "LC-ωPBE-D3(BJ)": -32.0, "ωB97M-V in C-PCM": -48.5}, "energy_without_thermal_terms_by_ωB97M-V_kJ_per_mol": -112.9, "centre": "Ge2", "centre's_charge": 1.86, "centre's_neighbours": [{"atoms": "Ge2–Si5", "group": "SiH₄, which leaves", "length_ang": 4.748, "bond_order": 0, "charge": 0.58}, {"atoms": "Ge2–F1", "group": "F", "length_ang": 1.821, "bond_order": 0.53, "charge": -0.63, "hydrogen_bonds_accepted": 0}, {"atoms": "Ge2–F3", "group": "F", "length_ang": 1.817, "bond_order": 0.53, "charge": -0.63, "hydrogen_bonds_accepted": 0}, {"atoms": "Ge2–F4", "group": "F", "length_ang": 1.822, "bond_order": 0.52, "charge": -0.63, "hydrogen_bonds_accepted": 0}, {"atoms": "Ge2–F7", "group": "F", "length_ang": 1.813, "bond_order": 0.54, "charge": -0.63, "hydrogen_bonds_accepted": 0}, {"atoms": "Ge2–O8", "group": "OH₂", "length_ang": 2.016, "bond_order": 0.39, "charge": -0.68, "hydrogen_bonds_accepted": 0}, {"atoms": "Ge2–O9", "group": "OH", "length_ang": 1.875, "bond_order": 0.56, "charge": -0.79, "hydrogen_bonds_accepted": 1}], "imaginary_modes_counted_as_real_per_cm": ["48i"]}], "barrier": {"at_25_C_kJ_per_mol": {"ωB97M-V": 142.7, "PBE0-D3(BJ)": 139.6, "r²SCAN-D4": 115.8, "LC-ωPBE-D3(BJ)": 150.8, "ωB97M-V in C-PCM": 136.5}, "range_over_the_methods_kJ_per_mol": 35.0, "that_range_as_percent_of_ωB97M-V's_barrier": 25, "by_ωB97M-V_it_runs": "from the separate reactants to saddle 2", "its_parts_by_ωB97M-V_kJ_per_mol": {"energy_in_a_vacuum": 46.9, "the_continuum": 22.0, "zero_point_energy": 6.2, "thermal_enthalpy": -7.4, "minus_T_times_entropy": 74.9}, "the_same_rise_by_the_structures'_B3LYP-D4_kJ_per_mol": 168.3}, "rates": [{"celsius": 25, "barrier_by_ωB97M-V_kJ_per_mol": 142.7, "log10_of_the_rate_per_second_with_1_mol_per_L_of_etchant": {"ωB97M-V": -12.2, "PBE0-D3(BJ)": -11.7, "r²SCAN-D4": -7.5, "LC-ωPBE-D3(BJ)": -13.6, "ωB97M-V in C-PCM": -11.1}, "log10_of_the_dilute_rate_constant_from_the_separate_reactants_by_ωB97M-V_L_per_mol_s": -12.2}, {"celsius": 80, "barrier_by_ωB97M-V_kJ_per_mol": 155.3, "log10_of_the_rate_per_second_with_1_mol_per_L_of_etchant": {"ωB97M-V": -10.1, "PBE0-D3(BJ)": -9.6, "r²SCAN-D4": -4.6, "LC-ωPBE-D3(BJ)": -11.3, "ωB97M-V in C-PCM": -8.9}}], "other_minima": [{"point": "intermediate 3", "what": "an adduct", "molecules": "GeSiH₅OF₃ + HF₂⁻ + 2 H₂O", "free_energy_at_25_C_kJ_per_mol": {"ωB97M-V": 19.1, "PBE0-D3(BJ)": 15.3, "r²SCAN-D4": 6.0, "LC-ωPBE-D3(BJ)": 19.9, "ωB97M-V in C-PCM": 8.2}, "energy_without_thermal_terms_by_ωB97M-V_kJ_per_mol": -51.4, "centre": "Ge2", "centre's_charge": 1.45, "centre's_neighbours": [{"atoms": "Ge2–Si5", "group": "SiH₃, which leaves", "length_ang": 2.396, "bond_order": 0.91, "charge": 0.44}, {"atoms": "Ge2–F1", "group": "F", "length_ang": 1.849, "bond_order": 0.52, "charge": -0.64, "hydrogen_bonds_accepted": 0, "angle_from_the_leaving_atom": 96}, {"atoms": "Ge2–F3", "group": "F", "length_ang": 1.784, "bond_order": 0.61, "charge": -0.59, "hydrogen_bonds_accepted": 0, "angle_from_the_leaving_atom": 126}, {"atoms": "Ge2–F4", "group": "F", "length_ang": 1.784, "bond_order": 0.6, "charge": -0.59, "hydrogen_bonds_accepted": 0, "angle_from_the_leaving_atom": 126}, {"atoms": "Ge2–O8", "group": "OH₂", "length_ang": 2.068, "bond_order": 0.38, "charge": -0.73, "hydrogen_bonds_accepted": 0, "angle_from_the_leaving_atom": 92}], "imaginary_modes_counted_as_real_per_cm": ["30i"]}, {"point": "intermediate 4", "what": "an adduct", "molecules": "GeSiH₅OF₄⁻ + HF + 2 H₂O", "free_energy_at_25_C_kJ_per_mol": {"ωB97M-V": 11.1, "PBE0-D3(BJ)": 16.2, "r²SCAN-D4": -3.2, "LC-ωPBE-D3(BJ)": 20.5, "ωB97M-V in C-PCM": 2.4}, "energy_without_thermal_terms_by_ωB97M-V_kJ_per_mol": -67.2, "centre": "Ge2", "centre's_charge": 1.45, "centre's_neighbours": [{"atoms": "Ge2–Si5", "group": "SiH₃, which leaves", "length_ang": 2.395, "bond_order": 0.9, "charge": 0.4}, {"atoms": "Ge2–F1", "group": "F", "length_ang": 1.833, "bond_order": 0.53, "charge": -0.58, "hydrogen_bonds_accepted": 1, "angle_from_the_leaving_atom": 164}, {"atoms": "Ge2–F3", "group": "F", "length_ang": 1.86, "bond_order": 0.49, "charge": -0.65, "hydrogen_bonds_accepted": 0, "angle_from_the_leaving_atom": 98}, {"atoms": "Ge2–F4", "group": "F", "length_ang": 1.829, "bond_order": 0.53, "charge": -0.63, "hydrogen_bonds_accepted": 0, "angle_from_the_leaving_atom": 104}, {"atoms": "Ge2–F7", "group": "F", "length_ang": 1.93, "bond_order": 0.42, "charge": -0.62, "hydrogen_bonds_accepted": 1, "angle_from_the_leaving_atom": 90}, {"atoms": "Ge2–O8", "group": "OH₂", "length_ang": 2.298, "bond_order": 0.24, "charge": -0.72, "hydrogen_bonds_accepted": 0, "angle_from_the_leaving_atom": 84}]}], "net_reaction": {"about": "That bond's reaction with the neutral reagent, between separate molecules in the continuum with no explicit water, each at 1 mol/L but for water, which is pure. Against eight measured equilibria, ωB97M-V's net reactions are 28 kJ/mol (109%) too favourable for the four in which HF replaces a borate's OH, and 6 (47%) off on average for the rest. Against the NBS tables (Wagman et al., J. Phys. Chem. Ref. Data 11, Suppl. 2, 1982), ωB97M-V in SMD hydrates a lone HF 14 kJ/mol (43%) too weakly, and a water 4 kJ/mol (16%) too strongly, which by itself makes the side with HF too high.", "smiles": "F + [F][Ge]([F])([F])[SiH3] >> [F][Ge]([F])([F])[F] + [SiH4]", "free_energy_at_25_C_kJ_per_mol": {"ωB97M-V": 9.3, "PBE0-D3(BJ)": 19.8, "r²SCAN-D4": 4.1, "LC-ωPBE-D3(BJ)": 12.8, "CCSD(T)": 12.6, "ωB97M-V in C-PCM": 12.2}, "energy_without_thermal_terms_by_ωB97M-V_kJ_per_mol": 17.5}, "other_saddles_or_held_points": {"about": "These are the structures' own B3LYP-D4 energies, with no thermal terms, above the reactants' complex. None is on the paths above.", "list": [{"between": ["intermediate 4", "intermediate 1"], "is_a_saddle": true, "energy_kJ_per_mol": -33.1, "changing_bonds_ang": ["Ge–O 2.53"]}, {"between": ["intermediate 3", "intermediate 1"], "is_a_saddle": true, "energy_kJ_per_mol": -6.6, "changing_bonds_ang": ["Ge–F 2.46", "Ge–O 2.81"]}, {"between": ["the products' complex", "intermediate 4"], "is_a_saddle": true, "energy_kJ_per_mol": 142.8, "changing_bonds_ang": ["Ge–Si 2.85", "Si–H 1.81", "F–H 1.04", "O–H 1.36", "O–H 1.29"]}, {"between": ["the products' complex", "intermediate 1"], "is_a_saddle": true, "energy_kJ_per_mol": 145.8, "changing_bonds_ang": ["Ge–Si 2.84", "Si–H 1.80", "O–H 1.30"]}]}, "starts_in_the_search": 7477, "series": ["Ge–SiH₃, with F or SiH₃ on the centre, in which what changes is the number of SiH₃ groups on the centre", "Ge–SiH₃, with H or F on the centre, in which what changes is the number of F groups on the centre", "Ge–SiH₃, with OH or F on the centre, in which what changes is the number of F groups on the centre", "MF₃–M′H₃, in which what changes is the elements M and M′", "GeF₃–SiH₃ with each etchant"], "structures_ang": {"the separate cluster": ["F 1.167 -0.779 1.981", "Ge 0.821 0.247 0.587", "F 0.825 1.839 1.349", "F 2.397 0.262 -0.208", "Si -1.084 -0.326 -0.771", "H -0.753 -1.654 -1.324", "H -1.152 0.745 -1.784", "H -2.221 -0.335 0.171"], "the reactants' complex": ["F 2.082 -1.591 1.605", "Ge 1.025 -1.476 0.176", "F 2.012 -0.377 -0.783", "F 1.423 -3.003 -0.625", "Si -1.297 -1.224 0.751", "F -0.780 0.726 -1.087", "F -2.922 1.649 -1.388", "O 1.347 1.027 2.890", "O 0.671 2.284 0.500", "O -0.129 -0.820 -3.170", "H -1.490 0.077 1.407", "H -2.100 -1.518 -0.445", "H -1.408 -2.328 1.737", "H -2.001 1.252 -1.260", "H 1.745 0.174 2.659", "H 1.106 1.433 2.023", "H 0.122 1.727 -0.107", "H 0.115 3.050 0.707", "H 0.839 -0.849 -3.161", "H -0.361 -0.215 -2.427"], "held point 1": ["F -2.093 -0.179 1.501", "Ge -1.614 -1.387 0.296", "F -3.179 -2.149 -0.001", "F -1.521 -0.365 -1.147", "Si 0.217 -2.869 0.824", "F 1.540 -0.270 0.668", "F 2.374 0.200 -1.410", "O -0.064 3.432 -0.438", "O 0.136 1.701 1.767", "O 0.245 1.486 -2.466", "H 1.139 -2.817 -0.322", "H 0.739 -2.437 2.130", "H -0.483 -4.170 0.911", "H 1.978 -0.033 -0.408", "H -0.007 2.859 0.360", "H 0.045 2.803 -1.185", "H 0.685 0.976 1.378", "H -0.740 1.294 1.869", "H 1.065 1.038 -2.158", "H -0.463 0.888 -2.169"], "intermediate 1": ["F -2.862 -1.219 -1.575", "Ge -1.465 -0.629 -0.638", "F -1.310 1.129 -1.008", "F -2.656 -0.143 0.741", "Si -0.027 -1.977 0.726", "F -0.389 -0.953 -2.178", "F 1.291 1.094 1.943", "O -1.399 1.323 2.739", "O 2.153 -0.042 -2.075", "O 1.279 1.836 -0.345", "H 1.369 -1.610 0.412", "H -0.305 -3.374 0.314", "H -0.352 -1.771 2.152", "H 1.310 1.395 0.957", "H -1.883 0.815 2.058", "H -0.460 1.231 2.486", "H 1.256 -0.421 -2.218", "H 2.411 0.331 -2.931", "H 1.704 1.174 -0.958", "H 0.335 1.812 -0.604"], "saddle 1": ["F -0.939 -2.701 1.542", "Ge -0.989 -0.873 1.172", "F -0.776 1.023 0.908", "F -1.940 -0.546 2.680", "Si -2.431 -1.035 -0.722", "F 0.476 -1.370 -0.726", "F 0.648 -0.774 1.954", "O 0.042 2.323 -1.263", "O 1.892 0.426 -1.265", "O 2.778 0.770 1.214", "H -2.047 -0.022 -1.731", "H -3.822 -0.767 -0.270", "H -2.361 -2.399 -1.294", "H 2.053 0.220 1.584", "H -0.611 2.215 -1.971", "H -0.365 1.899 -0.470", "H 1.183 -0.497 -1.015", "H 1.259 1.197 -1.384", "H 3.596 0.306 1.450", "H 2.355 0.607 -0.394"], "intermediate 2": ["F -2.515 -1.693 -0.578", "Ge -1.167 -0.863 0.403", "F -1.417 0.631 -0.668", "F -2.415 -0.098 1.566", "Si -0.590 -2.712 1.823", "F 0.119 -1.386 -0.934", "F 0.243 0.213 1.274", "O -0.337 3.043 -0.997", "O 2.109 0.036 -1.879", "O 1.677 1.758 -0.055", "H -1.347 -3.937 1.448", "H -0.899 -2.400 3.244", "H 0.861 -3.017 1.721", "H 1.135 1.142 0.559", "H -0.716 3.711 -0.405", "H -0.886 2.233 -0.872", "H 1.351 -0.546 -1.608", "H 1.891 0.352 -2.770", "H 1.935 1.137 -0.842", "H 0.969 2.396 -0.429"], "saddle 2": ["F -2.537 -1.847 0.577", "Ge -1.342 -0.720 1.380", "F -0.557 -2.114 2.249", "F -1.968 0.700 0.384", "Si -0.307 -1.590 -1.063", "F -2.513 -0.395 2.710", "F -0.129 0.430 2.155", "O 1.811 -0.451 0.694", "O -0.356 2.314 -1.131", "O 2.240 1.520 -0.964", "H 0.915 -1.307 -1.871", "H -0.405 -3.061 -0.906", "H -1.456 -1.057 -1.827", "H 0.606 -0.817 0.273", "H 2.062 0.311 0.071", "H 1.531 -0.014 1.524", "H -0.941 1.744 -0.587", "H -0.707 2.244 -2.032", "H 1.308 1.853 -1.049", "H 2.744 2.256 -0.586"], "the products' complex": ["F 2.491 2.332 -0.209", "Ge 1.803 0.903 0.686", "F 0.943 2.011 1.841", "F 2.552 -0.228 -0.530", "Si -0.918 -1.852 -2.063", "F -1.214 -0.441 2.512", "F 3.251 0.793 1.770", "O 0.247 1.081 -0.585", "O 0.929 -0.549 1.487", "O -2.110 1.104 0.491", "H -1.402 -3.093 -2.720", "H -2.083 -1.010 -1.701", "H -0.038 -1.117 -3.004", "H -2.718 0.603 -0.075", "H -0.685 1.111 -0.173", "H -0.160 -2.214 -0.842", "H 0.336 1.864 -1.154", "H -0.262 -0.486 2.062", "H 0.993 -1.342 0.932", "H -1.954 0.530 1.275"], "intermediate 3": ["F -0.152 2.287 2.715", "Ge 0.287 1.381 1.164", "F -0.216 2.797 0.202", "F -1.137 0.326 1.365", "Si 2.539 0.854 1.792", "F -3.013 -1.280 -1.605", "F -1.728 -2.884 -0.608", "O 0.524 0.506 -0.695", "O 0.790 -2.109 -0.508", "O -1.561 0.820 -2.275", "H 2.946 -0.380 1.086", "H 2.568 0.685 3.261", "H 3.356 2.014 1.366", "H -2.376 -2.082 -1.105", "H -2.154 0.063 -2.034", "H 0.646 -0.494 -0.635", "H -0.143 -2.447 -0.510", "H 1.142 -2.330 0.368", "H -0.264 0.655 -1.308", "H -2.056 1.619 -2.036"], "intermediate 4": ["F -0.043 1.076 1.592", "Ge -1.369 0.119 0.765", "F -2.356 1.696 0.775", "F -2.046 -0.425 2.374", "Si -2.688 -1.079 -0.835", "F 1.648 -0.278 -2.258", "F -0.083 -1.319 0.770", "O -0.382 1.055 -1.087", "O 2.350 -1.038 -0.130", "O 2.636 1.290 1.184", "H -1.806 -1.578 -1.917", "H -3.732 -0.197 -1.413", "H -3.339 -2.232 -0.161", "H 3.088 1.268 2.041", "H 0.007 1.919 -0.876", "H 2.017 -0.640 -1.314", "H 1.466 -1.254 0.270", "H 2.623 -0.216 0.362", "H 0.335 0.550 -1.542", "H 1.677 1.283 1.398"]}, "run_times": ["search by a learned potential (OrbMol-v2) plus a model of solvation, 3 runs (12 to 20 atoms): 138 to 966 s each on 16 vCPUs (AMD EPYC).", "convergence of saddles, with the descents to their ends, by B3LYP-D4 in C-PCM water, in PySCF, 6 runs (20 atoms): 205 to 665 s each on 8 vCPUs (AMD EPYC).", "relaxation of the lowest candidates by B3LYP-D4 in C-PCM water, in PySCF, 6 runs (20 atoms): 203 to 372 s each on 8 vCPUs (AMD EPYC, Intel Xeon).", "vibrations by B3LYP-D4 in C-PCM water, in PySCF, 9 runs (20 atoms): 367 to 654 s each on 16 vCPUs (AMD EPYC, Intel Xeon).", "def2-TZVPD single points in PySCF, in four functionals in SMD water, and in ωB97M-V also in C-PCM and a vacuum, 17 runs (2 to 20 atoms): 11 to 614 s each on 4 vCPUs (AMD EPYC, Intel Xeon).", "search by a learned potential (OrbMol-v2) plus a model of solvation, 4 runs (2 to 8 atoms): 11 to 167 s each on 4 vCPUs (AMD EPYC).", "relaxation of the lowest candidates by B3LYP-D4 in C-PCM water, in PySCF, 8 runs (2 to 12 atoms): 12 to 130 s each on 4 vCPUs (AMD EPYC, Intel Xeon).", "vibrations by B3LYP-D4 in C-PCM water, in PySCF, 7 runs (2 to 12 atoms): 7 to 189 s each on 4 vCPUs (AMD EPYC, Intel Xeon)."]}